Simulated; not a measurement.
{"fragment": "SiI2CH3", "formula": "SiCH3I2", "face": "Cu(111)", "about": "Part of a network of reactions for the thermal atomic layer deposition of Cu on itself. The slab was cut from the crystal at rev-vdW-DF2's lattice (a = 3.608 Å), and is 6.2 Å thick, with its lowest 50% of atoms held. In rev-vdW-DF2's tests of this slab with Cl, CO and an adatom, a finer k-mesh than the energies' moved an energy of adsorption by up to 0.02 eV (1.4%), a wider cell (where the site was the same) by 0.03 eV (2.2%), and more held layers by 0.04 eV (3.0%), where the percentages are of those energies' mean size.", "method": "Plane-wave PAW DFT. rev-vdW-DF2 made the structures and vibrations, from starts that learned potentials proposed, and r²SCAN+rVV10, optB88-vdW and RPBE are single points on those structures. optB88-vdW is close kin to rev-vdW-DF2, so their agreement shows little, and RPBE has no dispersion, so it binds large fragments too weakly. A star marks what is adsorbed. Each fragment is alone in its cell on a clean face, where a film that grows is crowded and rough. Energies are electronic, with no zero-point energy unless they say so. The slab is Cu64, with its lowest 32 atoms held, in a cell of 0.90 nm² by 25 Å, with a dipole correction. Its k-mesh is 2×2 shifted for structures and 4×4 shifted for energies, which are extrapolated from a Gaussian smearing of 0.2 eV. Each energy had a search for lower electronic states. rev-vdW-DF2's also tested for a magnet, and the other methods have spin only where it found one. Free molecules and solids were relaxed in rev-vdW-DF2 too, in cells and meshes of their own, and each method has one cutoff for them and the slab. Atoms count as bonded within 1.22 times the sum of their covalent radii plus 0.1 Å, and hollows of different stacking aren't told apart. Wavenumbers are with the slab held still, so by the reduced mass the stretch of a bond to one of its atoms is too low, by up to about half where that atom is much the lighter.", "search": "The learned potential PET-MAD relaxed 112 starts, which were made by docking it at random sites. It then tried 64 changes to the lowest. Another learned potential relaxed 144 more starts. DFT relaxed 5 of the proposed structures.", "known_errors": ["Against 9 binding energies of H, O and small molecules on Ru, Rh and Ir, derived from measurements, the mean absolute error was 0.33 eV (29% of the mean size) in rev-vdW-DF2, 0.49 (43%) in r²SCAN+rVV10, 0.33 (29%) in optB88-vdW and 0.29 (25%) in RPBE. In rev-vdW-DF2, all of them were too strong. RPBE's error is mostly that of NH₃ and two alkanes, which it binds too weakly or not at all. In rev-vdW-DF2, 7 differences between them of over 0.2 eV (0.61 on average) were 25% off, and 100% had the right sign. So rev-vdW-DF2 missed our pass mark (0.2 eV and 25%, with differences under 50% off and 85% right in sign). Trends between faces are barely tested. No measured case had a halogen, a precursor or a large ligand, or was on Mo or a compound.", "A random 75 early fragments were searched again, about three times as hard and from another seed. In rev-vdW-DF2 that found a state over 0.1 eV lower (3% of a mean formation energy) in 6 of them, by at most 0.8 eV. The larger ones among them had had about 50 to 65 starts on PET-MAD, where later ones have 112."], "first_starts_that_became_something_else_on_PET-MAD": {"SiCH3* + 2 I*": 95}, "formation_energy_eV": {"reaction": "CH4(g) + SiH4(g) + 2 HI(g) → SiI2CH3* + 3.5 H2(g)", "rev-vdW-DF2": -1.64, "r²SCAN+rVV10": -1.87, "optB88-vdW": -1.74, "RPBE": -0.1, "range": "1.77 eV, 132% of their mean size (0.23 eV without RPBE)", "signs": "agree"}, "in_rev-vdW-DF2": {"bonded": "I to 2 Cu (×2)", "bonds_to_the_slab_Å": {"I6–Cu(s)": [2.77, 2.77], "I7–Cu(s)": [2.77, 2.78]}, "own_bonds_Å": {"C1–H2": 1.11, "C1–H3": 1.1, "C1–H4": 1.1, "C1–Si5": 1.9, "Si5–I6": 2.74, "Si5–I7": 2.74}, "bader_charge_e": -0.24, "bader_charges_e": {"C1": -0.74, "H2": 0.02, "H3": 0.02, "H4": 0.02, "Si5": 1.05, "I6": -0.3, "I7": -0.3}, "work_function_eV": {"clean": 5.02, "with_it": 4.54}, "d_band_centre_of_the_bonded_atoms_when_clean_eV": -2.44, "largest_move_of_a_slab_atom_Å": 0.07, "wavenumbers_cm-1": "17 26 33 59 70 73 77 124 151 183 205 215 611 690 700 1195 1361 1371 2835 2950 2991", "poses_and_their_eV_above_it_on_the_structures_mesh": [["I to 2 Cu (×2)", 0.0], ["I to 3 Cu; I to 2 Cu", 0.04]], "structure_Å": "C1 0.00 0.00 3.35; H2 0.00 0.07 2.24; H3 -0.89 0.53 3.72; H4 0.89 0.53 3.73; Si5 -0.01 -1.78 4.02; I6 2.05 -2.72 2.48; I7 -2.07 -2.72 2.48; Cu(s) 1.26 -3.73 0.02; Cu(s) 2.54 -1.48 0.05; Cu(s) -1.29 -3.73 0.02; Cu(s) -2.57 -1.48 0.05"}, "doubts": ["Some of these results are doubtful; see the notes after them."], "notes_on_the_results": {"doubts": ["In DFT 2 of its 5 starts didn't stay whole, and the lowest of those became SiCH3* + 2 I*, so this minimum may be a high and short-lived one, whose energy is no guide to how strongly the face binds it."]}, "run_times": ["a search for a fragment's poses with the learned potential PET-MAD (71 atoms): 708 s on 16 vCPUs (AMD EPYC).", "relaxations with a learned potential, and not DFT (71 atoms): 27 s on one shared H100.", "rev-vdW-DF2 relaxation of a slab, 6 runs (64 to 71 atoms): 33 to 552 s each on 16 vCPUs (AMD EPYC, Intel Xeon).", "rev-vdW-DF2 single point on a slab, with a search for lower electronic states, 4 runs (64 to 71 atoms): 22 to 850 s each on 16 vCPUs (AMD EPYC, Intel Xeon).", "r²SCAN+rVV10 single point on a slab, with a search for lower electronic states, 2 runs (64 to 71 atoms): 210 to 373 s each on 16 vCPUs (AMD EPYC).", "optB88-vdW single point on a slab, with a search for lower electronic states, 2 runs (64 to 71 atoms): 62 to 73 s each on 16 vCPUs (AMD EPYC, Intel Xeon).", "RPBE single point on a slab, with a search for lower electronic states, 2 runs (64 to 71 atoms): 50 to 172 s each on 16 vCPUs (AMD EPYC, Intel Xeon).", "rev-vdW-DF2 force constants of an adsorbate by finite differences in the DFT code, 2 runs (71 atoms): 407 to 470 s each on 16 vCPUs (AMD EPYC, Intel Xeon)."]}